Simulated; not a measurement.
{"material": "LaIr2As2", "space_group": "P4/nmm (129)", "method": "Plane-wave PAW DFT in our DFT code, on a perfect, fully ordered crystal, which may really be disordered, or stable only at another pressure or temperature. The main method, r²SCAN, relaxed it at 0 K within its space group, and searched its primitive cell for a lower electronic or magnetic state. Its Fermi surface is in r²SCAN, PBEsol, LAK (the meta-GGA of Lebeda, Aschebrock and Kümmel), HSE06 and r²SCAN with spin–orbit coupling, all from that structure and any moments, with no further search. Spin–orbit coupling is left out unless it's named. The interpolated bands were cut into sheets at a row of energies, for a thermal mean at 295 K, and Chambers's formula was summed over the electrons' semiclassical orbits on them, without magnetic breakdown. Except in any section on phonons, the scattering isn't calculated. Every state is assumed to have either the same mean free path λ or the same relaxation time, whose size then cancels from the weak-field Hall coefficient. In r²SCAN and PBEsol the sheets are the program's coarser ones, since the run with the usual ones failed. The Hall tensors for assumed scattering in r²SCAN and PBEsol, at 295 K, and any bands' parts of them, come instead from further runs, in which our own code summed the weak-field limit of Chambers's formula over the sheets' triangles, with no orbits. Those sheets were cut at the usual accuracy, though in r²SCAN and PBEsol without the program's optional refinement.", "definitions": "The Hall tensor R is that of E = (R B) × J, and is negative for electrons. Its mean is a third of its trace. The Hall density is 1/|eR|, from that mean, and counts the carriers only for a single round pocket. ρλ is the resistivity times an equal path, and its mean is that of the mean conductivity. The Hall mobility is the size of the mean R over the mean resistivity, so in an anisotropic metal it mixes directions. It's left out where the anisotropy is extreme, or puts it above the mobility for every choice of axes. The ballistic conductance is per area of the named plane. x lies along a, y in the plane of a and b, and z at right angles to both.", "tests": "Our tests, as shares of a Hall tensor's largest component (or of 0.5e-10 m³/C, if that is more), for assumed scattering: in the main method, finer meshes and sheets moved about 4,000 metals' tensors at 0 K by a median 0.3%, about one in 100 by over 10%, and the worst by 56%. Our own sum over the triangles stands in for the orbits where the usual sheets failed, where ρλ differs over tenfold between directions, or where the tensors at 0 and 295 K lie very far apart. In PBEsol, VASP with BoltzTraP2 repeated 131 cells of up to 8 atoms within a median 2.5% for equal paths and 5% for equal times, though a tenth were over about 20% off, and the worst 73%. The finer settings moved the mean transverse magnetoresistance at 100 T nm by a median 0.3% of itself and up to 20%, where it's over 0.001%. HSE06's k-mesh is twice as coarse as the others', and neither it nor the phonons' meshes were tested.", "lab_check": "Our Hall coefficients missed their lab check, which was fixed beforehand for equal paths. In 15 nonmagnetic compounds at room temperature, two of them silicides and none an aluminide, the main method's differed from the measured ones by a median 59%, with one sign wrong, and 5 of 14 elements' signs were wrong too. For equal times the compounds' differed by 57%, with no sign wrong. With the phonons' own scattering they differed by 39%, with no sign wrong, in the 14 that gave a value. Most of the measurements are of films or were read off figures, and three doubtful ones were left out. Other studies of three of our worst misses, which we looked for only afterwards, differ from those used by up to tenfold and lie nearer to ours, so these figures may overstate our errors up to twofold.", "series": ["Crystals in P4/nmm with 2+2 Ir, 2 La and 2+2 X in the primitive cell: Hall coefficients"], "doubts": ["Some of these results are doubtful; see the notes after them."], "with_the_phonons'_scattering": "Its phonons weren't calculated, so its stability is unchecked too.", "Hall_coefficient_at_295_K_for_assumed_scattering_1e-10_m3_C": {"r²SCAN": {"equal_mean_free_paths": {"field along a": 1.21, "field along c": 5.17, "mean": 2.53}, "equal_relaxation_times": {"field along a": 3.35, "field along c": 3.65, "mean": 3.45}}, "PBEsol": {"equal_mean_free_paths": {"field along a": 1.01, "field along c": 4.67, "mean": 2.23}, "equal_relaxation_times": {"field along a": 3.36, "field along c": 3.86, "mean": 3.53}}, "LAK": {"equal_mean_free_paths": {"field along a": 2.0, "field along c": 5.21, "mean": 3.07}, "equal_relaxation_times": {"field along a": 3.39, "field along c": 3.59, "mean": 3.46}}, "HSE06": {"equal_mean_free_paths": {"field along a": 1.78, "field along c": 5.55, "mean": 3.04}, "equal_relaxation_times": {"field along a": 2.73, "field along c": 4.17, "mean": 3.21}}, "r²SCAN with spin–orbit coupling": {"equal_mean_free_paths": {"field along a": 1.4, "field along c": 5.22, "mean": 2.67}, "equal_relaxation_times": {"field along a": 1.55, "field along c": 3.86, "mean": 2.32}}}, "its_mean_for_equal_paths": {"sign": "All 5 methods with a value have it positive, though they share that assumption.", "range_across_methods_1e-10_m3_C": 0.84, "as_percent_of_their_mean_size": 31.0}, "from_that_mean": {"r²SCAN": {"sign": "as of holes", "Hall_density_1e22_per_cm3": 2.46, "Hall_density_per_atom": 0.46, "Hall_mobility_for_each_nm_of_path_cm2_V_s": 1.23}, "PBEsol": {"sign": "as of holes", "Hall_density_1e22_per_cm3": 2.79, "Hall_density_per_atom": 0.522, "Hall_mobility_for_each_nm_of_path_cm2_V_s": 1.15}, "LAK": {"sign": "as of holes", "Hall_density_1e22_per_cm3": 2.04, "Hall_density_per_atom": 0.38, "Hall_mobility_for_each_nm_of_path_cm2_V_s": 1.46}, "HSE06": {"sign": "as of holes", "Hall_density_1e22_per_cm3": 2.06, "Hall_density_per_atom": 0.384, "Hall_mobility_for_each_nm_of_path_cm2_V_s": 1.42}, "r²SCAN with spin–orbit coupling": {"sign": "as of holes", "Hall_density_1e22_per_cm3": 2.34, "Hall_density_per_atom": 0.437, "Hall_mobility_for_each_nm_of_path_cm2_V_s": 1.27}}, "by_band_in_r²SCAN_for_equal_paths": {"about": "The bands near the Fermi level, upwards in energy, but for those with next to no part. Two that a screw axis sticks together on a face of the zone count as one.", "bands": [{"percent_of_the_conductivity": 28.0, "part_of_the_mean_Hall_coefficient_1e-10_m3_C": 3.45}, {"percent_of_the_conductivity": 72.0, "part_of_the_mean_Hall_coefficient_1e-10_m3_C": -0.914}]}, "magnetoresistance": {"about": "The rise of the resistivity in a field, in % and to no finer than 0.001, for equal paths. It depends only on the field times the path. A mean is over fields and currents along x, y and z. These values have no lab check.", "transverse_mean": {"r²SCAN": {"100 T nm": 1.6, "1000 T nm": 34.0}, "PBEsol": {"100 T nm": 1.8, "1000 T nm": 37.0}, "LAK": {"100 T nm": 1.6, "1000 T nm": 32.0}, "HSE06": {"100 T nm": 1.9, "1000 T nm": 40.0}, "r²SCAN with spin–orbit coupling": {"100 T nm": 1.6, "1000 T nm": 39.0}}, "longitudinal_mean": {"r²SCAN": {"100 T nm": 0.48, "1000 T nm": 9.3}, "PBEsol": {"100 T nm": 0.6, "1000 T nm": 12.0}, "LAK": {"100 T nm": 0.42, "1000 T nm": 9.0}, "HSE06": {"100 T nm": 0.49, "1000 T nm": 12.0}, "r²SCAN with spin–orbit coupling": {"100 T nm": 0.34, "1000 T nm": 7.6}}, "in_r²SCAN_at_100_T_nm": {"field along x": {"current along x": 0.35, "current along y": 1.2, "current along z": 2.8}, "field along y": {"current along x": 1.2, "current along y": 0.35, "current along z": 2.8}, "field along z": {"current along x": 0.67, "current along y": 0.67, "current along z": 0.74}}}, "Fermi_surface": {"r²SCAN": {"rho_lambda_1e-16_ohm_m2": {"along a": 17.7, "along c": 30.4, "mean": 20.6}, "mean_speed_1e5_m_s": 4.71, "ballistic_conductance_1e15_S_m2": {"(001)": 0.263, "(100)": 0.402, "(110)": 0.382, "(101)": 0.397, "(111)": 0.38}}, "PBEsol": {"rho_lambda_1e-16_ohm_m2": {"along a": 16.9, "along c": 27.6, "mean": 19.4}, "mean_speed_1e5_m_s": 4.28, "ballistic_conductance_1e15_S_m2": {"(001)": 0.288, "(100)": 0.419, "(110)": 0.403, "(101)": 0.416, "(111)": 0.403}}, "LAK": {"rho_lambda_1e-16_ohm_m2": {"along a": 18.0, "along c": 31.3, "mean": 20.9}, "mean_speed_1e5_m_s": 5.07, "ballistic_conductance_1e15_S_m2": {"(001)": 0.257, "(100)": 0.396, "(110)": 0.376, "(101)": 0.39, "(111)": 0.374}}, "HSE06": {"rho_lambda_1e-16_ohm_m2": {"along a": 17.8, "along c": 36.1, "mean": 21.5}, "mean_speed_1e5_m_s": 6.08, "ballistic_conductance_1e15_S_m2": {"(001)": 0.24, "(100)": 0.396, "(110)": 0.381, "(101)": 0.383, "(111)": 0.373}}, "r²SCAN with spin–orbit coupling": {"rho_lambda_1e-16_ohm_m2": {"along a": 18.2, "along c": 30.5, "mean": 21.0}, "mean_speed_1e5_m_s": 3.8, "ballistic_conductance_1e15_S_m2": {"(001)": 0.266, "(100)": 0.397, "(110)": 0.371, "(101)": 0.39, "(111)": 0.369}}}, "at_0_K": {"Hall_coefficient_1e-10_m3_C": {"r²SCAN": {"equal_mean_free_paths": {"field along a": 0.933, "field along c": 5.18, "mean": 2.35}, "equal_relaxation_times": {"field along a": 2.79, "field along c": 3.79, "mean": 3.12}}}, "largest_change_of_a_component_with_finer_meshes_and_sheets_in_r²SCAN": {"equal_mean_free_paths": {"1e-10_m3_C": 0.008, "percent_of_the_largest_component": 0.2}, "equal_relaxation_times": {"1e-10_m3_C": 0.004, "percent_of_the_largest_component": 0.1}}}, "copper_calculated_likewise": {"Hall_coefficient_at_295_K_1e-10_m3_C": {"with_the_phonons'_scattering": {"r²SCAN": -0.399, "PBEsol": -0.389, "RPBE": -0.477}, "equal_mean_free_paths": {"r²SCAN": -0.357, "PBEsol": -0.358, "LAK": -0.35, "HSE06": -0.375}, "equal_relaxation_times": {"r²SCAN": -0.452, "PBEsol": -0.453, "LAK": -0.444, "HSE06": -0.472}}, "transverse_magnetoresistance_at_100_T_nm_percent": {"r²SCAN": 0.027, "PBEsol": 0.027, "LAK": 0.027, "HSE06": 0.028}}, "structure_in_r²SCAN": {"conventional_cell": {"lengths_A": [4.3189, 4.3189, 10.0159], "angles_deg": [90.0, 90.0, 90.0]}, "primitive_vectors_A": [[4.3189, 0.0, 0.0], [0.0, 4.3189, 0.0], [0.0, 0.0, 10.0159]], "fractional_sites": [["La", 0.5, 0.0, 0.2544], ["La", 0.0, 0.5, 0.7456], ["Ir", 0.0, 0.0, 0.0], ["Ir", 0.5, 0.5, 0.0], ["Ir", 0.5, 0.0, 0.616], ["Ir", 0.0, 0.5, 0.384], ["As", 0.0, 0.0, 0.5], ["As", 0.5, 0.5, 0.5], ["As", 0.5, 0.0, 0.8617], ["As", 0.0, 0.5, 0.1383]]}, "notes_on_the_results": {"doubts": ["In HSE06 the program warned of a possible lower state, with a gap or unpaired spins, though true metals can get that warning too. None was searched for."]}, "run_times": ["r²SCAN relaxation of the crystal, with a search for lower electronic states, in our DFT code (10 atoms): 120 s on 32 vCPUs (AMD EPYC).", "r²SCAN Fermi sheets at 295 K, with their orbits in a magnetic field, in our DFT code, in which at least one calculation stopped for want of memory: 166 s on 16 vCPUs (Intel Xeon).", "r²SCAN Fermi sheets at 295 K, with their orbits in a magnetic field, in our DFT code (10 atoms): 41 s on 16 vCPUs (Intel Xeon).", "r²SCAN Fermi sheets at 0 K, with their orbits in a magnetic field, in our DFT code, 2 runs (10 atoms): 37 to 55 s each on 16 vCPUs (AMD EPYC, Intel Xeon).", "PBEsol Fermi sheets at 295 K, with their orbits in a magnetic field, in our DFT code, in which at least one calculation stopped for want of memory: 79 s on 16 vCPUs (Intel Xeon).", "PBEsol Fermi sheets at 295 K, with their orbits in a magnetic field, in our DFT code (10 atoms): 27 s on 16 vCPUs (Intel Xeon).", "LAK Fermi sheets at 295 K, with their orbits in a magnetic field, in our DFT code (10 atoms): 132 s on 16 vCPUs (AMD EPYC).", "HSE06 Fermi sheets at 295 K, with their orbits in a magnetic field, in our DFT code (10 atoms): 153 s on 16 vCPUs (Intel Xeon).", "r²SCAN with spin–orbit coupling Fermi sheets at 295 K, with their orbits in a magnetic field, in our DFT code (10 atoms): 259 s on 16 vCPUs (Intel Xeon).", "r²SCAN Fermi sheets at 295 K, for the sum over their triangles, in our DFT code (10 atoms): 22 s on 16 vCPUs (AMD EPYC).", "PBEsol Fermi sheets at 295 K, for the sum over their triangles, in our DFT code (10 atoms): 23 s on 16 vCPUs (AMD EPYC)."]}